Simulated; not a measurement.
{"pair": "P–Kr", "atomic_numbers": [15, 36], "series": ["Short-range repulsion between P and another atom", "Short-range repulsion between Kr and another atom"], "about": "The energy of two neutral atoms as they're pushed together, over that of the separate atoms in the same method. It sets how an ion scatters and slows in plasma etching, sputtering and implantation. Each value is that of the lowest electronic state found with the nuclei at rest. A real collision can be too fast to stay in that state, and can eject electrons, and in a solid the neighbours change the last few eV.", "method": "All-electron calculations in PySCF, spin-unrestricted, with scalar relativity (spin-free X2C), Gaussian nuclei, density fitting and no spin–orbit coupling. The basis is Dyall's uncontracted all-electron triple-zeta one, to which we added even-tempered diffuse functions, and d and f functions in its gaps. It has no counterpoise correction. Of the functionals, r²SCAN is the main one, and only ωB97M-V has a term for dispersion.", "search": "At each distance r²SCAN searched the spins and the numbers of filled σ, π, δ and φ orbitals, in the like double-zeta basis, with real orbitals and the symmetry C2v. It moved one electron at a time, tried the neighbouring distances' configurations and orbitals, and tried opposite spins on the two atoms. The other methods ranked up to twelve of its configurations within 2 eV of its lowest, in that basis. Its own lowest few and each of theirs were then run in the triple-zeta basis, where each method gives its lowest. They all start from r²SCAN's orbitals, so they can miss a state that it puts higher or lacks, as where Hartree–Fock would part the two spins further, or slide into another of the same symmetry. No solution's stability was tested, so one may be a saddle point, and too high. For each free atom, up to eight within 2 eV were run in every method. A d-block atom was also run from every high-spin filling of its s and d orbitals, and of their hybrids. Under about 100 eV, Hartree–Fock then made a like search of its own for the pair, and gives the lower of its two results. MP2 and CCSD(T) weren't run on that search's states.", "correlated_methods": "CCSD(T) is unrestricted MP2 in the triple-zeta basis, plus the difference between CCSD(T) and MP2 in the double-zeta one, without its highest empty orbitals. For the pair it's the lowest over the configurations that are lowest in r²SCAN, ωB97M-V or MP2. A run with an amplitude over 0.6 has broken down, and isn't counted, for the pair or for an atom. CCSD(T) also needs the same Hartree–Fock determinant in both bases. So under 100 eV it isn't given where a jump in the difference between their MP2 correlation energies suggests otherwise, as at about 0.2% of points. MP2 and CCSD(T) correlate the outer 13 of the 51 electrons, and are given only at distances where a gap still lies between those and the rest. In MP2 tests of four heavy pairs that freeze shallow shells, that raised the repulsion by up to 4% at 20 to 110 eV, and by up to 16% at a few eV.", "formulas": "ZBL, Kr–C and Molière aren't calculations of this pair. They're the general screened Coulomb formulas that simulators of sputtering and implantation use, with the last two on Firsov's screening length, as in SDTrimSP's manual (Mutzke et al., report IPP 2019-02).", "numerical_checks": "A sample of 89 pairs was searched again, about twice as widely. Atoms with open d shells are the hardest to search, and there is one such atom in 39 of those pairs, and two in 14. Of the sample's 1845 distances, the second search was over 0.05 eV lower at 5 (at worst by 0.08 eV, for Mg–La at 2.2 Å, or 4% of its energy of 2.11 eV), and the first at 4 (at worst by 0.12 eV, for Br–Zr at 2 Å, or 7.1% of its energy of -1.67 eV). At 24 test geometries of 12 pairs, a much finer grid, exact integrals on the same density, and dropping fewer nearly dependent functions each moved r²SCAN's repulsion by at most 0.004 eV, and at most 0.7%.", "lab_check": "This sort of pair hasn't been checked against measurements, which we have only for pairs of noble gases. Pairs of noble gases missed our check against 26 curves of 14 pairs, which were fitted to the scattering of fast beams between 1954 and 1974, and mostly come from one review (Leonas, Sov. Phys. Usp. 15, 266 (1973)). At the middles of those curves, from 0.4 to 78 eV, r²SCAN's closest approach is off by a mean 5.4% (the mark was 5%, the signed mean is +3.7% and the worst 13%), CCSD(T)'s by 5.4% and the ZBL formula's by 9.7%. In its changes between pairs, of a mean 0.61 Å, r²SCAN is off by 21% (the mark was a third), with the right sign in 219 of the 222 over 0.1 Å.", "free_atoms_in_r²SCAN": {"P": {"spin": 3, "highest_filled_level_eV": -6.68}, "Kr": {"spin": 0, "highest_filled_level_eV": -9.65}}, "energies_eV": [{"distance_Å": 0.2, "r²SCAN": 10127.3, "LDA": 10107.5, "PBE0": 10123.7, "ωB97M-V": 10128.3, "Hartree–Fock": 10141.5, "MP2": 10137.2, "CCSD(T)": 10138.0, "ZBL": 9875.1, "Kr–C": 9873.1, "Molière": 9571.7}, {"distance_Å": 0.25, "r²SCAN": 6252.3, "LDA": 6236.1, "PBE0": 6249.6, "ωB97M-V": 6253.7, "Hartree–Fock": 6264.6, "MP2": 6261.5, "CCSD(T)": 6262.2, "ZBL": 6114.9, "Kr–C": 6179.7, "Molière": 6109.0}, {"distance_Å": 0.3, "r²SCAN": 4063.2, "LDA": 4050.3, "PBE0": 4060.9, "ωB97M-V": 4064.4, "Hartree–Fock": 4071.7, "MP2": 4069.1, "CCSD(T)": 4069.7, "ZBL": 4006.0, "Kr–C": 4092.3, "Molière": 4162.6}, {"distance_Å": 0.35, "r²SCAN": 2780.8, "LDA": 2769.5, "PBE0": 2778.8, "ωB97M-V": 2781.9, "Hartree–Fock": 2788.1, "MP2": 2785.4, "CCSD(T)": 2786.0, "ZBL": 2736.3, "Kr–C": 2820.2, "Molière": 2969.4}, {"distance_Å": 0.4, "r²SCAN": 1993.6, "LDA": 1983.6, "PBE0": 1992.1, "ωB97M-V": 1994.8, "Hartree–Fock": 2001.1, "MP2": 1998.3, "CCSD(T)": 1998.9, "ZBL": 1931.0, "Kr–C": 2003.0, "Molière": 2189.0}, {"distance_Å": 0.45, "r²SCAN": 1479.1, "LDA": 1469.9, "PBE0": 1478.0, "ωB97M-V": 1480.3, "Hartree–Fock": 1487.9, "MP2": 1484.9, "CCSD(T)": 1485.6, "ZBL": 1399.1, "Kr–C": 1457.2, "Molière": 1652.9}, {"distance_Å": 0.5, "r²SCAN": 1105.3, "LDA": 1097.4, "PBE0": 1104.5, "ωB97M-V": 1106.3, "Hartree–Fock": 1113.4, "MP2": 1110.6, "CCSD(T)": 1111.1, "ZBL": 1035.8, "Kr–C": 1081.4, "Molière": 1270.7}, {"distance_Å": 0.6, "r²SCAN": 621.2, "LDA": 615.8, "PBE0": 620.6, "ωB97M-V": 621.8, "Hartree–Fock": 625.3, "MP2": 623.2, "CCSD(T)": 623.4, "ZBL": 597.6, "Kr–C": 624.8, "Molière": 780.1}, {"distance_Å": 0.7, "r²SCAN": 375.3, "LDA": 371.2, "PBE0": 375.1, "ωB97M-V": 375.9, "Hartree–Fock": 379.1, "MP2": 377.0, "CCSD(T)": 377.2, "ZBL": 363.2, "Kr–C": 379.6, "Molière": 495.7}, {"distance_Å": 0.8, "r²SCAN": 243.5, "LDA": 240.3, "PBE0": 243.4, "ωB97M-V": 244.3, "Hartree–Fock": 247.1, "MP2": 245.3, "CCSD(T)": 245.4, "ZBL": 229.4, "Kr–C": 239.7, "Molière": 322.4}, {"distance_Å": 0.9, "r²SCAN": 165.4, "LDA": 162.4, "PBE0": 165.3, "ωB97M-V": 165.8, "Hartree–Fock": 168.9, "MP2": 166.9, "CCSD(T)": 167.1, "ZBL": 149.3, "Kr–C": 156.0, "Molière": 213.3}, {"distance_Å": 1.0, "r²SCAN": 113.3, "LDA": 110.5, "PBE0": 113.1, "ωB97M-V": 113.5, "Hartree–Fock": 116.9, "MP2": 114.7, "CCSD(T)": 114.8, "ZBL": 99.48, "Kr–C": 103.8, "Molière": 142.9}, {"distance_Å": 1.1, "r²SCAN": 77.07, "LDA": 74.63, "PBE0": 76.86, "ωB97M-V": 77.19, "Hartree–Fock": 80.39, "MP2": 78.26, "CCSD(T)": 78.43, "ZBL": 67.66, "Kr–C": 70.39, "Molière": 96.74}, {"distance_Å": 1.2, "r²SCAN": 51.93, "LDA": 49.81, "PBE0": 51.72, "ωB97M-V": 51.98, "Hartree–Fock": 54.87, "MP2": 52.89, "CCSD(T)": 53.07, "ZBL": 46.84, "Kr–C": 48.39, "Molière": 66.04}, {"distance_Å": 1.3, "r²SCAN": 34.81, "LDA": 32.99, "PBE0": 34.63, "ωB97M-V": 34.83, "Hartree–Fock": 37.42, "MP2": 35.6, "CCSD(T)": 35.77, "ZBL": 32.94, "Kr–C": 33.64, "Molière": 45.4}, {"distance_Å": 1.4, "r²SCAN": 23.34, "LDA": 21.79, "PBE0": 23.19, "ωB97M-V": 23.35, "Hartree–Fock": 25.68, "MP2": 24.01, "CCSD(T)": 24.16, "ZBL": 23.5, "Kr–C": 23.6, "Molière": 31.4}, {"distance_Å": 1.5, "r²SCAN": 15.74, "LDA": 14.39, "PBE0": 15.61, "ωB97M-V": 15.73, "Hartree–Fock": 17.86, "MP2": 16.32, "CCSD(T)": 16.45, "ZBL": 16.99, "Kr–C": 16.68, "Molière": 21.82}, {"distance_Å": 1.6, "r²SCAN": 10.72, "LDA": 9.531, "PBE0": 10.61, "ωB97M-V": 10.7, "Hartree–Fock": 12.66, "MP2": 11.24, "CCSD(T)": 11.35, "ZBL": 12.44, "Kr–C": 11.85, "Molière": 15.24}, {"distance_Å": 1.8, "r²SCAN": 5.279, "LDA": 4.296, "PBE0": 5.182, "ωB97M-V": 5.22, "Hartree–Fock": 6.936, "MP2": 5.722, "CCSD(T)": 5.769, "ZBL": 6.891, "Kr–C": 6.076, "Molière": 7.513}, {"distance_Å": 2.0, "r²SCAN": 2.976, "LDA": 2.12, "PBE0": 2.883, "ωB97M-V": 2.867, "Hartree–Fock": 4.41, "MP2": 3.374, "CCSD(T)": 3.364, "ZBL": 3.967, "Kr–C": 3.16, "Molière": 3.75}, {"distance_Å": 2.2, "r²SCAN": 2.053, "LDA": 1.287, "PBE0": 1.959, "ωB97M-V": 1.883, "Hartree–Fock": 3.28, "MP2": 2.409, "CCSD(T)": 2.344, "ZBL": 2.358, "Kr–C": 1.662, "Molière": 1.891}, {"distance_Å": 2.4, "r²SCAN": 1.511, "LDA": 1.038, "PBE0": 1.487, "ωB97M-V": 1.504, "Hartree–Fock": 2.221, "MP2": 1.718, "CCSD(T)": 1.755, "ZBL": 1.438, "Kr–C": 0.882, "Molière": 0.962}, {"distance_Å": 2.6, "r²SCAN": 0.843, "LDA": 0.472, "PBE0": 0.822, "ωB97M-V": 0.887, "Hartree–Fock": 1.33, "MP2": 0.962, "CCSD(T)": 0.99, "ZBL": 0.895, "Kr–C": 0.471, "Molière": 0.492}, {"distance_Å": 2.8, "r²SCAN": 0.458, "LDA": 0.176, "PBE0": 0.444, "ωB97M-V": 0.474, "Hartree–Fock": 0.785, "MP2": 0.522, "CCSD(T)": 0.543, "ZBL": 0.566, "Kr–C": 0.253, "Molière": 0.254}, {"distance_Å": 3.0, "r²SCAN": 0.238, "LDA": 0.031, "PBE0": 0.234, "ωB97M-V": 0.24, "Hartree–Fock": 0.457, "MP2": 0.271, "CCSD(T)": 0.287, "ZBL": 0.363, "Kr–C": 0.137, "Molière": 0.131}, {"distance_Å": 3.25, "r²SCAN": 0.096, "LDA": -0.041, "PBE0": 0.099, "ωB97M-V": 0.091, "Hartree–Fock": 0.229, "MP2": 0.109, "CCSD(T)": 0.119, "ZBL": 0.211, "Kr–C": 0.064, "Molière": 0.058}, {"distance_Å": 3.5, "r²SCAN": 0.032, "LDA": -0.057, "PBE0": 0.038, "ωB97M-V": 0.025, "Hartree–Fock": 0.113, "MP2": 0.035, "CCSD(T)": 0.041, "ZBL": 0.124, "Kr–C": 0.03, "Molière": 0.026}], "closest_approach": {"about": "The turning point of a head-on collision with that energy in the centre-of-mass frame, by interpolating each method's energies.", "values": [{"energy_eV": 1, "distance_Å": {"r²SCAN": 2.545, "LDA": 2.418, "PBE0": 2.539, "ωB97M-V": 2.559, "Hartree–Fock": 2.709, "MP2": 2.587, "CCSD(T)": 2.597, "ZBL": 2.553, "Kr–C": 2.36, "Molière": 2.388}, "formulas'_errors_in_%_of_r²SCAN's_distance": {"ZBL": 0.3, "Kr–C": -7.3, "Molière": -6.2}, "of_the_methods_but_Hartree–Fock": {"spread_in_%_of_r²SCAN's_distance": 7.0, "against_ZBL": "they disagree on the sign"}}, {"energy_eV": 3, "distance_Å": {"r²SCAN": 1.996, "LDA": 1.896, "PBE0": 1.984, "ωB97M-V": 1.982, "Hartree–Fock": 2.251, "MP2": 2.063, "CCSD(T)": 2.056, "ZBL": 2.106, "Kr–C": 2.016, "Molière": 2.065}, "formulas'_errors_in_%_of_r²SCAN's_distance": {"ZBL": 5.5, "Kr–C": 1.0, "Molière": 3.4}, "of_the_methods_but_Hartree–Fock": {"spread_in_%_of_r²SCAN's_distance": 8.4, "against_ZBL": "all stop the atoms closer together"}}, {"energy_eV": 10, "distance_Å": {"r²SCAN": 1.619, "LDA": 1.588, "PBE0": 1.616, "ωB97M-V": 1.618, "Hartree–Fock": 1.673, "MP2": 1.633, "CCSD(T)": 1.635, "ZBL": 1.672, "Kr–C": 1.65, "Molière": 1.719}, "formulas'_errors_in_%_of_r²SCAN's_distance": {"ZBL": 3.3, "Kr–C": 2.0, "Molière": 6.2}, "of_the_methods_but_Hartree–Fock": {"spread_in_%_of_r²SCAN's_distance": 2.9, "against_ZBL": "all stop the atoms closer together"}}, {"energy_eV": 30, "distance_Å": {"r²SCAN": 1.337, "LDA": 1.323, "PBE0": 1.336, "ωB97M-V": 1.337, "Hartree–Fock": 1.358, "MP2": 1.343, "CCSD(T)": 1.345, "ZBL": 1.327, "Kr–C": 1.332, "Molière": 1.412}, "formulas'_errors_in_%_of_r²SCAN's_distance": {"ZBL": -0.7, "Kr–C": -0.4, "Molière": 5.6}, "of_the_methods_but_Hartree–Fock": {"spread_in_%_of_r²SCAN's_distance": 1.6, "against_ZBL": "they disagree on the sign"}}, {"energy_eV": 100, "distance_Å": {"r²SCAN": 1.033, "LDA": 1.026, "PBE0": 1.032, "ωB97M-V": 1.033, "Hartree–Fock": 1.042, "MP2": 1.036, "CCSD(T)": 1.037, "ZBL": 0.999, "Kr–C": 1.01, "Molière": 1.091}, "formulas'_errors_in_%_of_r²SCAN's_distance": {"ZBL": -3.3, "Kr–C": -2.2, "Molière": 5.7}, "of_the_methods_but_Hartree–Fock": {"spread_in_%_of_r²SCAN's_distance": 1.0, "against_ZBL": "all stop the atoms farther apart"}}, {"energy_eV": 300, "distance_Å": {"r²SCAN": 0.75, "LDA": 0.747, "PBE0": 0.75, "ωB97M-V": 0.751, "Hartree–Fock": 0.753, "MP2": 0.752, "CCSD(T)": 0.752, "ZBL": 0.741, "Kr–C": 0.75, "Molière": 0.817}, "formulas'_errors_in_%_of_r²SCAN's_distance": {"ZBL": -1.3, "Kr–C": 0.0, "Molière": 8.9}, "of_the_methods_but_Hartree–Fock": {"spread_in_%_of_r²SCAN's_distance": 0.6, "against_ZBL": "all stop the atoms farther apart"}}, {"energy_eV": 1000, "distance_Å": {"r²SCAN": 0.517, "LDA": 0.516, "PBE0": 0.517, "ωB97M-V": 0.517, "Hartree–Fock": 0.518, "MP2": 0.518, "CCSD(T)": 0.518, "ZBL": 0.506, "Kr–C": 0.514, "Molière": 0.548}, "formulas'_errors_in_%_of_r²SCAN's_distance": {"ZBL": -2.1, "Kr–C": -0.6, "Molière": 6.0}, "of_the_methods_but_Hartree–Fock": {"spread_in_%_of_r²SCAN's_distance": 0.4, "against_ZBL": "all stop the atoms farther apart"}}, {"energy_eV": 3000, "distance_Å": {"r²SCAN": 0.3394, "LDA": 0.3389, "PBE0": 0.3394, "ωB97M-V": 0.3395, "Hartree–Fock": 0.3398, "MP2": 0.3397, "CCSD(T)": 0.3397, "ZBL": 0.3375, "Kr–C": 0.3414, "Molière": 0.3484}, "formulas'_errors_in_%_of_r²SCAN's_distance": {"ZBL": -0.6, "Kr–C": 0.6, "Molière": 2.6}, "of_the_methods_but_Hartree–Fock": {"spread_in_%_of_r²SCAN's_distance": 0.2, "against_ZBL": "all stop the atoms farther apart"}}]}, "momentum_transfer_cross_section": {"about": "The classical scattering integral of 1 − cos θ over the impact area, at that energy in the centre-of-mass frame, by our own quadrature. A calculated curve counts only where it's positive, so the pair's attraction is left out. The nuclear stopping is the energy that the moving atom loses to one at rest, integrated over the impact area, and so is that area times half its loss in a head-on collision. It's for the elements' mean masses, and leaves out electronic stopping.", "values": [{"energy_eV": 100, "area_Å²": {"r²SCAN": 3.95, "LDA": 3.9, "PBE0": 3.95, "ωB97M-V": 3.96, "Hartree–Fock": 4.03, "MP2": 3.98, "CCSD(T)": 3.98, "ZBL": 3.74, "Kr–C": 3.82, "Molière": 4.41}, "formulas'_errors_in_%_of_r²SCAN's_area": {"ZBL": -5.4, "Kr–C": -3.4, "Molière": 11.5}, "nuclear_stopping": {"P on Kr": {"energy_in_the_laboratory_eV": 137, "eV_Å²": {"r²SCAN": 213.0, "ZBL": 202.0}}, "Kr on P": {"energy_in_the_laboratory_eV": 371, "eV_Å²": {"r²SCAN": 577.0, "ZBL": 546.0}}}}, {"energy_eV": 300, "area_Å²": {"r²SCAN": 2.24, "LDA": 2.22, "PBE0": 2.24, "ωB97M-V": 2.25, "Hartree–Fock": 2.27, "MP2": 2.25, "CCSD(T)": 2.25, "ZBL": 2.13, "Kr–C": 2.19, "Molière": 2.59}, "formulas'_errors_in_%_of_r²SCAN's_area": {"ZBL": -5.1, "Kr–C": -2.6, "Molière": 15.4}, "nuclear_stopping": {"P on Kr": {"energy_in_the_laboratory_eV": 411, "eV_Å²": {"r²SCAN": 363.0, "ZBL": 345.0}}, "Kr on P": {"energy_in_the_laboratory_eV": 1112, "eV_Å²": {"r²SCAN": 983.0, "ZBL": 933.0}}}}, {"energy_eV": 1000, "area_Å²": {"r²SCAN": 1.07, "LDA": 1.07, "PBE0": 1.07, "ωB97M-V": 1.07, "Hartree–Fock": 1.08, "MP2": 1.08, "CCSD(T)": 1.08, "ZBL": 1.04, "Kr–C": 1.07, "Molière": 1.25}, "formulas'_errors_in_%_of_r²SCAN's_area": {"ZBL": -2.9, "Kr–C": -0.1, "Molière": 16.8}, "nuclear_stopping": {"P on Kr": {"energy_in_the_laboratory_eV": 1370, "eV_Å²": {"r²SCAN": 579.0, "ZBL": 562.0}}, "Kr on P": {"energy_in_the_laboratory_eV": 3705, "eV_Å²": {"r²SCAN": 1570.0, "ZBL": 1520.0}}}}, {"energy_eV": 3000, "area_Å²": {"r²SCAN": 0.502, "LDA": 0.5, "PBE0": 0.502, "ωB97M-V": 0.502, "Hartree–Fock": 0.504, "MP2": 0.503, "CCSD(T)": 0.503, "ZBL": 0.488, "Kr–C": 0.502, "Molière": 0.549}, "formulas'_errors_in_%_of_r²SCAN's_area": {"ZBL": -2.7, "Kr–C": 0.0, "Molière": 9.3}, "nuclear_stopping": {"P on Kr": {"energy_in_the_laboratory_eV": 4109, "eV_Å²": {"r²SCAN": 813.0, "ZBL": 791.0}}, "Kr on P": {"energy_in_the_laboratory_eV": 11116, "eV_Å²": {"r²SCAN": 2200.0, "ZBL": 2140.0}}}}]}, "electronic_states": {"about": "In r²SCAN. The screening is the energy as a share of the bare nuclei's repulsion. The spin is the excess of electrons with one spin over those with the other, or 2S. Where S² is well over S(S + 1), the determinant mixes several spin states, and its spin needn't be the true ground state's. Other methods' spins are given where their lowest configuration's differs. A dipole is positive if the second atom's end is. The next configuration's energy is over the lowest's, and is given only where one that was run lies within 1 eV. It has to differ in its numbers of σ, π, δ or φ electrons, or of doubly filled orbitals.", "values": [{"distance_Å": 0.2, "screening": 0.26, "electrons": "22 σ, 21 π, 8 δ", "spin": 1, "S²": 0.75, "highest_filled_level_eV": -4.71, "dipole_D": 1.74, "starts_tried": 15}, {"distance_Å": 0.25, "screening": 0.201, "electrons": "21 σ, 24 π, 6 δ", "spin": 3, "S²": 3.75, "highest_filled_level_eV": -4.64, "dipole_D": -2.98, "next_configuration_eV": 0.78, "starts_tried": 25}, {"distance_Å": 0.3, "screening": 0.157, "electrons": "22 σ, 23 π, 6 δ", "spin": 3, "S²": 3.76, "highest_filled_level_eV": -4.85, "dipole_D": -1.17, "next_configuration_eV": 0.83, "starts_tried": 18}, {"distance_Å": 0.35, "screening": 0.125, "electrons": "22 σ, 23 π, 6 δ", "spin": 3, "S²": 3.76, "highest_filled_level_eV": -3.7, "dipole_D": -1.34, "next_configuration_eV": 0.03, "starts_tried": 21}, {"distance_Å": 0.4, "screening": 0.103, "electrons": "22 σ, 22 π, 7 δ", "spin": 3, "S²": 3.76, "highest_filled_level_eV": -3.42, "dipole_D": 0.48, "next_configuration_eV": 0.82, "starts_tried": 19}, {"distance_Å": 0.45, "screening": 0.0856, "electrons": "22 σ, 22 π, 7 δ", "spin": 3, "S²": 3.75, "highest_filled_level_eV": -3.16, "dipole_D": 0.46, "starts_tried": 17}, {"distance_Å": 0.5, "screening": 0.0711, "electrons": "22 σ, 22 π, 7 δ", "spin": 3, "S²": 3.75, "highest_filled_level_eV": -2.47, "dipole_D": 0.26, "next_configuration_eV": 0.9, "starts_tried": 20}, {"distance_Å": 0.6, "screening": 0.0479, "electrons": "24 σ, 21 π, 6 δ", "spin": 3, "S²": 3.76, "highest_filled_level_eV": -3.68, "dipole_D": 2.83, "spin_in_other_methods": {"Hartree–Fock": 5}, "next_configuration_eV": 0.09, "starts_tried": 24}, {"distance_Å": 0.7, "screening": 0.0338, "electrons": "24 σ, 21 π, 6 δ", "spin": 3, "S²": 3.76, "highest_filled_level_eV": -3.53, "dipole_D": 3.16, "next_configuration_eV": 0.09, "starts_tried": 24}, {"distance_Å": 0.8, "screening": 0.0251, "electrons": "24 σ, 22 π, 5 δ", "spin": 3, "S²": 3.76, "highest_filled_level_eV": -3.57, "dipole_D": 3.43, "next_configuration_eV": 0.91, "starts_tried": 16}, {"distance_Å": 0.9, "screening": 0.0191, "electrons": "24 σ, 22 π, 5 δ", "spin": 3, "S²": 3.76, "highest_filled_level_eV": -2.63, "dipole_D": 3.2, "spin_in_other_methods": {"LDA": 1, "PBE0": 1, "ωB97M-V": 1, "MP2": 1, "CCSD(T)": 1}, "next_configuration_eV": 0.05, "starts_tried": 17}, {"distance_Å": 1.0, "screening": 0.0146, "electrons": "24 σ, 23 π, 4 δ", "spin": 1, "S²": 0.76, "highest_filled_level_eV": -2.9, "dipole_D": 3.08, "starts_tried": 14}, {"distance_Å": 1.1, "screening": 0.0109, "electrons": "24 σ, 23 π, 4 δ", "spin": 1, "S²": 0.76, "highest_filled_level_eV": -2.96, "dipole_D": 3.06, "starts_tried": 14}, {"distance_Å": 1.2, "screening": 0.00801, "electrons": "24 σ, 23 π, 4 δ", "spin": 1, "S²": 0.76, "highest_filled_level_eV": -3.08, "dipole_D": 3.17, "starts_tried": 13}, {"distance_Å": 1.3, "screening": 0.00582, "electrons": "24 σ, 23 π, 4 δ", "spin": 1, "S²": 0.76, "highest_filled_level_eV": -3.22, "dipole_D": 3.36, "starts_tried": 9}, {"distance_Å": 1.4, "screening": 0.0042, "electrons": "24 σ, 23 π, 4 δ", "spin": 1, "S²": 0.76, "highest_filled_level_eV": -3.38, "dipole_D": 3.54, "starts_tried": 8}, {"distance_Å": 1.5, "screening": 0.00304, "electrons": "24 σ, 23 π, 4 δ", "spin": 1, "S²": 0.76, "highest_filled_level_eV": -3.52, "dipole_D": 3.69, "starts_tried": 8}, {"distance_Å": 1.6, "screening": 0.00221, "electrons": "24 σ, 23 π, 4 δ", "spin": 1, "S²": 0.76, "highest_filled_level_eV": -3.65, "dipole_D": 3.79, "starts_tried": 8}, {"distance_Å": 1.8, "screening": 0.00122, "electrons": "24 σ, 23 π, 4 δ", "spin": 1, "S²": 0.76, "highest_filled_level_eV": -3.86, "dipole_D": 3.77, "starts_tried": 8}, {"distance_Å": 2.0, "screening": 0.000765, "electrons": "24 σ, 23 π, 4 δ", "spin": 1, "S²": 0.76, "highest_filled_level_eV": -4.02, "dipole_D": 3.53, "starts_tried": 9}, {"distance_Å": 2.2, "screening": 0.000581, "electrons": "24 σ, 23 π, 4 δ", "spin": 1, "S²": 0.76, "highest_filled_level_eV": -4.17, "dipole_D": 3.16, "next_configuration_eV": 0.61, "starts_tried": 9}, {"distance_Å": 2.4, "screening": 0.000466, "electrons": "25 σ, 22 π, 4 δ", "spin": 3, "S²": 3.75, "highest_filled_level_eV": -4.39, "dipole_D": 1.82, "spin_in_other_methods": {"ωB97M-V": 1}, "next_configuration_eV": 0.23, "starts_tried": 10}, {"distance_Å": 2.6, "screening": 0.000282, "electrons": "25 σ, 22 π, 4 δ", "spin": 3, "S²": 3.75, "highest_filled_level_eV": -5.1, "dipole_D": 1.32, "next_configuration_eV": 0.85, "starts_tried": 10}, {"distance_Å": 2.8, "screening": 0.000165, "electrons": "25 σ, 22 π, 4 δ", "spin": 3, "S²": 3.75, "highest_filled_level_eV": -5.63, "dipole_D": 0.9, "starts_tried": 11}, {"distance_Å": 3.0, "screening": 9.19e-05, "electrons": "25 σ, 22 π, 4 δ", "spin": 3, "S²": 3.75, "highest_filled_level_eV": -6.01, "dipole_D": 0.6, "starts_tried": 11}, {"distance_Å": 3.25, "screening": 4.02e-05, "electrons": "25 σ, 22 π, 4 δ", "spin": 3, "S²": 3.75, "highest_filled_level_eV": -6.32, "dipole_D": 0.34, "starts_tried": 11}, {"distance_Å": 3.5, "screening": 1.44e-05, "electrons": "25 σ, 22 π, 4 δ", "spin": 3, "S²": 3.75, "highest_filled_level_eV": -6.5, "dipole_D": 0.19, "starts_tried": 11}]}, "convergence_with_the_basis": [{"distance_Å": 0.35, "r²SCAN_eV": {"double_zeta": 2805.8, "triple_zeta": 2780.8, "quadruple_zeta": 2778.6}, "triple_over_quadruple_in_%": 0.1}, {"distance_Å": 0.8, "r²SCAN_eV": {"double_zeta": 245.1, "triple_zeta": 243.5, "quadruple_zeta": 243.1}, "triple_over_quadruple_in_%": 0.2}, {"distance_Å": 1.3, "r²SCAN_eV": {"double_zeta": 35.11, "triple_zeta": 34.81, "quadruple_zeta": 34.74}, "triple_over_quadruple_in_%": 0.2}, {"distance_Å": 2.0, "r²SCAN_eV": {"double_zeta": 3.082, "triple_zeta": 2.976, "quadruple_zeta": 2.948}, "triple_over_quadruple_in_%": 0.9}], "against_VASP": {"about": "How close VASP's PAW files can come. These are other runs than those above: r²SCAN without spin and with Fermi smearing of 0.3 eV, for the pair and its atoms, so that both codes treat spin and occupations alike. The values are free energies. VASP had its PBE-made files, a cubic box of 11 Å and the stated cutoff. Its error is against PySCF with all electrons, and includes those of its frozen cores, its overlapping spheres, its cutoff and its box, and that of PySCF's basis. The box's reached 3.5% in tests with Cs, at 3 eV. VASP's error is given as a percentage only where the all-electron repulsion is over 3 eV. A null is a run that didn't converge or finish, as VASP's may not where its spheres overlap far.", "values": [{"distance_Å": 0.8, "all_electrons_eV": 242.8, "VASP_eV": {"P and Kr at 400 eV": 239.7, "P_h and Kr_GW at 900 eV": 223.8}, "error_in_%": {"P and Kr at 400 eV": -1.3, "P_h and Kr_GW at 900 eV": -7.8}}, {"distance_Å": 0.9, "all_electrons_eV": 164.0, "VASP_eV": {"P and Kr at 400 eV": 169.0, "P_h and Kr_GW at 900 eV": 160.5}, "error_in_%": {"P and Kr at 400 eV": 3.1, "P_h and Kr_GW at 900 eV": -2.1}}, {"distance_Å": 1.0, "all_electrons_eV": 111.8, "VASP_eV": {"P and Kr at 400 eV": 114.9, "P_h and Kr_GW at 900 eV": 111.9}, "error_in_%": {"P and Kr at 400 eV": 2.8, "P_h and Kr_GW at 900 eV": 0.1}}, {"distance_Å": 1.1, "all_electrons_eV": 75.57, "VASP_eV": {"P and Kr at 400 eV": 76.15, "P_h and Kr_GW at 900 eV": 75.95}, "error_in_%": {"P and Kr at 400 eV": 0.8, "P_h and Kr_GW at 900 eV": 0.5}}, {"distance_Å": 1.2, "all_electrons_eV": 50.43, "VASP_eV": {"P and Kr at 400 eV": 49.93, "P_h and Kr_GW at 900 eV": 50.49}, "error_in_%": {"P and Kr at 400 eV": -1.0, "P_h and Kr_GW at 900 eV": 0.1}}, {"distance_Å": 1.3, "all_electrons_eV": 33.31, "VASP_eV": {"P and Kr at 400 eV": 32.7, "P_h and Kr_GW at 900 eV": 33.18}, "error_in_%": {"P and Kr at 400 eV": -1.8, "P_h and Kr_GW at 900 eV": -0.4}}, {"distance_Å": 1.4, "all_electrons_eV": 21.85, "VASP_eV": {"P and Kr at 400 eV": 21.42, "P_h and Kr_GW at 900 eV": 21.71}, "error_in_%": {"P and Kr at 400 eV": -2.0, "P_h and Kr_GW at 900 eV": -0.7}}, {"distance_Å": 1.5, "all_electrons_eV": 14.26, "VASP_eV": {"P and Kr at 400 eV": 14.02, "P_h and Kr_GW at 900 eV": 14.15}, "error_in_%": {"P and Kr at 400 eV": -1.7, "P_h and Kr_GW at 900 eV": -0.8}}, {"distance_Å": 1.6, "all_electrons_eV": 9.267, "VASP_eV": {"P and Kr at 400 eV": 9.148, "P_h and Kr_GW at 900 eV": 9.187}, "error_in_%": {"P and Kr at 400 eV": -1.3, "P_h and Kr_GW at 900 eV": -0.9}}, {"distance_Å": 1.8, "all_electrons_eV": 3.858, "VASP_eV": {"P and Kr at 400 eV": 3.84, "P_h and Kr_GW at 900 eV": 3.814}, "error_in_%": {"P and Kr at 400 eV": -0.5, "P_h and Kr_GW at 900 eV": -1.1}}, {"distance_Å": 2.0, "all_electrons_eV": 1.585, "VASP_eV": {"P and Kr at 400 eV": 1.595, "P_h and Kr_GW at 900 eV": 1.558}}]}, "run_times": ["a free atom's levels in PySCF, in r²SCAN and then Hartree–Fock, to choose its frozen core, 2 runs (1 atoms): 3 s each on 16 vCPUs (AMD EPYC, Intel Xeon).", "all-electron runs of a free atom in PySCF: a search of its configurations in r²SCAN, and then LDA, PBE0, ωB97M-V, Hartree–Fock, MP2 and CCSD(T), 2 runs (1 atoms): 6 to 44 s each on 16 vCPUs (AMD EPYC, Intel Xeon).", "all-electron runs of the pair at each distance in PySCF: a search of its configurations in r²SCAN, and then LDA, PBE0, ωB97M-V, Hartree–Fock, MP2 and CCSD(T) (2 atoms): 1,118 s on 32 vCPUs (AMD EPYC).", "a search of the pair's configurations, in all-electron Hartree–Fock in PySCF (2 atoms): 187 s on 16 vCPUs (Intel Xeon).", "all-electron r²SCAN single points without spin in PySCF, of the pair and its atoms (2 atoms): 45 s on 16 vCPUs (AMD EPYC)."]}